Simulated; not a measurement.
{"formula": "Na2CdUCl8", "space_group": "P2/m", "property": "orbital make-up of the electronic states", "method": {"name": "r²SCAN+U (U = 1 eV on uranium), with Löwdin's projections of the states", "program": "our DFT code", "known_error": "We haven't tested it with a U on an f shell, and without a U another choice of orbitals often changes a share by 10 to 60% of itself, and typically moves a centre by 0.1 eV, or by 0.3 for an early metal's d and 0.7 for a metal's p."}, "notes": ["Our DFT code projects the states on free atoms' orbitals, made orthogonal by Löwdin's method, and our own script averages over energy, so counts and shares are approximate.", "A shell's centre is the mean energy of the middle 80% of its filled states, over all its element's atoms, and its marks are the means around their 10% and 90% points. Its count includes its share of the bonds, so a formally empty shell has one too.", "In our tests against measurement (in arXiv:1505.05245 and arXiv:2007.11150), r²SCAN put the d states of Zn and Cd 1.6 to 3.2 eV too high.", "The U lowers the filled states of the shell that it acts on and raises the empty ones, so these figures depend on its size.", "In reality the 5f states of U are much changed by spin–orbit coupling and by correlation, which are left out, so their figures are only a rough guide.", "The shares of the highest filled and the lowest empty state are means over any states that are degenerate with them. Those within 0.3 eV can differ, since a flatter band nearby can outweigh that state.", "The rest of the states lies in shells that aren't named, such as most elements' outer s, or in no orbital, as between the atoms. Most metals' empty p shells aren't projected on, so their neighbours' counts and shares take in part of that weight.", "The d shell of U is wide enough to take in part of the neighbours' states, so its weight in the filled states can be too high.", "The remaining notes are on the crystal's structure and ground state.", "The ground state's moments on uranium are the spins alone, without the orbital moments that spin–orbit coupling brings. The real moments on uranium, and their order, may be quite different, or they may vanish.", "In our tests on UO₂, CeO₂ and CeF₃, the gap in r²SCAN+U was about 1 to 3 eV too narrow (against the measured gaps in Chen and Kaltsoyannis, J. Phys. Chem. C 126, 11426, 2022; Lukens et al., Chemical Science, 2023; and Itoh et al., Journal of Luminescence, 2009).", "r²SCAN+U can choose the wrong magnetic order, or give one to a crystal that really has none."], "caution": "The crystal's structure or ground state is in some doubt; see the notes after the results.", "structure": {"cell": {"a": 6.246, "b": 8.235, "c": 6.459, "beta": 93.94}, "sites": [["Na", "2i", 0, 0.2357, 0], ["Cd", "1g", 0.5, 0, 0.5], ["U", "1h", 0.5, 0.5, 0.5], ["Cl", "2m", 0.2491, 0, 0.19], ["Cl", "2n", 0.2343, 0.5, 0.1694], ["Cl", "4o", 0.2732, 0.2636, 0.6594]], "relaxed_in": "r²SCAN+U (U = 1 eV on uranium)", "starting_structure": "a calculated one from the Alexandria database"}, "values": {"filled_shells": {"Cd 4d": {"electrons_per_atom": 10.0, "centre_eV": -7.34, "lower_mark_eV": -7.5, "upper_mark_eV": -7.1}, "U 6d": {"electrons_per_atom": 2.1, "centre_eV": null, "lower_mark_eV": null, "upper_mark_eV": -2.4}, "U 5f": {"electrons_per_atom": 2.7, "centre_eV": -0.76, "lower_mark_eV": -2.4, "upper_mark_eV": 0.0}, "Cl 3p": {"electrons_per_atom": 5.5, "centre_eV": -2.18, "lower_mark_eV": -3.5, "upper_mark_eV": -1.2}}, "shares_within_0.3_eV_of_the_valence_band_top_percent": {"U 5f": 84, "Cl 3p": 15, "the rest": 1}, "shares_within_0.3_eV_of_the_conduction_band_bottom_percent": {"U 5f": 86, "Cl 3p": 12, "the rest": 2}, "shares_of_the_highest_filled_state_percent": {"U 5f": 80, "Cl 3p": 19, "the rest": 1}, "shares_of_the_lowest_empty_state_percent": {"U 5f": 88, "Cl 3p": 8, "the rest": 4}, "other_spins_edge_below_the_valence_band_top_eV": 0.87, "other_spins_edge_above_the_conduction_band_bottom_eV": 0.93, "top_and_bottom_have_opposite_spins": false}, "ground_state": {"method": "r²SCAN+U", "program": "our DFT code", "energy_above_hull_meV_per_atom": 29, "magnetic_order": "ferromagnetic", "kind_of_order_is_decided_in_this_method": false}, "repeats": [{"of": "the analysis of the shells", "report": ["Where the record gives no value, any figure that this repeat has for it isn't a value either.", "Our own script projected VASP's r²SCAN+U states of our DFT code's structure on free atoms' orbitals, made orthogonal by Löwdin's method, so counts and shares are approximate.", "VASP can't search for the lowest filling of the f orbitals, so it was started from the one that our DFT code found, and kept that.", "Filled states per atom, of the shells that this analysis covers, with their centre, and in brackets their mean energies around the 10% and the 90% mark: Cd 4d, 10.0 electrons at −7.33 eV (−7.47 to −7.02); U 6d, 2.1 electrons at −5.38 eV (−14.76 to −2.43); U 5f, 2.7 electrons at −0.74 eV (−2.48 to −0.02); Cl 3p, 5.5 electrons at −2.24 eV (−3.59 to −1.22).", "Energies are from the valence-band top, and states are counted down to −12 eV, or −17 for Cd 4d, U 6d and Cl 3p. A shell may have gaps between its marks, and a little weight in a distant band can pull either one far out. The d shell of U is wide enough to take in part of its neighbours' states, so its count can be too high.", "In reality the 5f states of U are much changed by spin–orbit coupling and by correlation, which are left out, so their figures are only a rough guide.", "VASP's U acts on other orbitals than our DFT code's. In our tests on eleven crystals it gave the metal's d states 1 to 9 percentage points more of the valence edge, and in one the lowest empty state was another band's. It put the d states' centre up to 0.4 eV higher in the five where that was compared, and in two of those the anion's p centre 0.3 to 0.6 eV lower."]}, {"of": "the analysis of the band edges", "report": ["Where the record gives no value, any figure that this repeat has for it isn't a value either.", "Our own script projected VASP's r²SCAN+U states of our DFT code's structure on free atoms' orbitals, made orthogonal by Löwdin's method, so counts and shares are approximate.", "VASP can't search for the lowest filling of the f orbitals, so it was started from the one that our DFT code found, and kept that.", "States within 0.3 eV of the valence-band top: 85% U 5f and 14% Cl 3p. The highest filled state itself is 81% U 5f and 18% Cl 3p.", "States within 0.3 eV of the conduction-band bottom: 86% U 5f and 11% Cl 3p. The lowest empty state itself is 88% U 5f, 8% Cl 3p and 4% in other orbitals.", "The analysis covers only Cd 4d, U 6d, U 5f and Cl 3p, so any other shell, such as the s of Na, Cd and U, counts among the other orbitals, however large its part.", "The other spin's edge lies 0.93 eV below the top and 0.95 eV above the bottom. The top and the bottom have the same spin.", "In reality the 5f states of U are much changed by spin–orbit coupling and by correlation, which are left out, so their figures are only a rough guide.", "VASP's U acts on other orbitals than our DFT code's. In our tests on eleven crystals it gave the metal's d states 1 to 9 percentage points more of the valence edge, and in one the lowest empty state was another band's. It put the d states' centre up to 0.4 eV higher in the five where that was compared, and in two of those the anion's p centre 0.3 to 0.6 eV lower."]}], "notes_on_the_results": {"notes": ["Part of U 6d lies far down, among the s bands, which pull its lower mark down to −14.7 eV, and can pull its centre too, which comes out at −5.33 eV, so neither is given as a value.", "Energies are from the valence-band top, and states are counted down to −12 eV, or −17 for Cd 4d, U 6d and Cl 3p. A shell may have gaps between its marks, so its centre is a mean and needn't be a level. Weight in a distant band can pull a mark far out, and the centre too.", "The remaining notes are on the crystal's structure and ground state.", "The magnetic order is undecided, since the lowest states are too close to rank with confidence.", "The electrons with a U may settle in several states, and this is the lowest that a search found in this cell."]}, "run_times": {"this_property": ["Our DFT code, r²SCAN+U single point with density of states (12 atoms, 48 k-points, 567-point k-mesh for the density of states, spin-polarised): 45 s on 16 vCPUs (Intel Xeon)."]}}